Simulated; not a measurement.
{"formula": "RbTaOBr4", "space_group": "C2", "property": "effective masses", "method": {"name": "r²SCAN+rVV10 without spin–orbit coupling or phonons, as the bare bands' conductivity masses, averaged over each edge's carriers at 300 K", "program": "The DFT code and BoltzTraP2 26.3.1", "known_error": "In our tests against HSE06 with spin–orbit coupling, r²SCAN's mean masses were 8% off for the electrons of 12 semiconductors and 13% off for the holes of nine, which were mostly too light."}, "notes": ["The layers lie in the bc plane.", "A carrier's mass is the harmonic mean over directions.", "The distance to the next band is the least at one k-point, among the states within 0.1 eV of the edge.", "Spin–orbit coupling on its heavy atoms can change the masses markedly.", "Coordinates of k are in the reciprocal axes of the conventional cell.", "The remaining notes are on the crystal's structure and ground state.", "The gap of a halide in r²SCAN+rVV10 is typically 25 to 35% too narrow, by our tests.", "With spin–orbit coupling a gap in r²SCAN+rVV10 is usually too narrow, so it needn't be nearer the real one than the gap without."], "values": {"electron_mass_mₑ": 2.0, "electron_masses_by_direction_mₑ": {"at 5° from c": 0.83, "along b": 4.1, "at 5° from the normal to the bc plane": 22}, "electron_mass_within_layers_mₑ": 1.4, "electron_density_of_states_mass_mₑ": 3.7, "effective_density_of_conduction_states_at_300_K_per_cm3": 1.8e+20, "conduction_bottom_at": "zone-boundary point k = (1, 0, 0)", "distance_to_the_next_conduction_band_eV": 0.38, "hole_mass_mₑ": 2.1, "hole_masses_by_direction_mₑ": {"along b": 0.87, "at 13° from [101]": 4.6, "at 16° from [10−1]": 15}, "hole_mass_within_layers_mₑ": 1.6, "hole_density_of_states_mass_mₑ": 4.5, "effective_density_of_valence_states_at_300_K_per_cm3": 2.4e+20, "valence_top_at": "zone-boundary point k = (1, 0, −0.5)", "distance_to_the_next_valence_band_eV": 0.01}, "structure": {"cell": {"a": 13.217, "b": 3.92, "c": 7.886, "beta": 108.11}, "sites": [["Rb", "2a", 0, 0, 0], ["Ta", "2b", 0, 0.4602, 0.5], ["O", "2b", 0, 0.9946, 0.5], ["Br", "4c", 0.1409, 0.5031, 0.3439], ["Br", "4c", 0.147, 0.5018, 0.8002]], "relaxed_in": "r²SCAN+rVV10", "starting_structure": "a calculated one from the Alexandria database"}, "ground_state": {"method": "r²SCAN+rVV10", "program": "dft", "energy_above_hull_meV_per_atom": 2, "magnetic_order": "none"}, "run_times": {"this_property": ["r²SCAN+rVV10 single point with band energies (7 atoms, 60 k-points, bands at 86 k-points): 12 s on 4 vCPUs (AMD EPYC).", "r²SCAN+rVV10 single point with band energies, 4 runs (7 atoms, 60 k-points): from 7 s (bands at 289 k-points) to 17 s (bands at 320 k-points) on 16 vCPUs, summing to 43 s.", "BoltzTraP2, band interpolation and Boltzmann transport (7 atoms, 7 bands, 597 irreducible k-points): 8 s on 4 vCPUs (AMD EPYC).", "Together these used 13 vCPU-minutes."]}}